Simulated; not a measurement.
{"formula": "Y2AgCuO4", "space_group": "P-6m2", "property": "infrared spectrum", "method": {"name": "r²SCAN, from the harmonic vibrations at Γ and the Born charges", "program": "dft", "known_error": "In our tests of r²SCAN on 200 measured infrared and Raman lines of 41 crystals, half of the frequencies were within 1.6% and nine in ten within 7%, soft ones worst, but no intensity was compared with a measurement."}, "notes": ["By symmetry, the optical modes are 3A1′ + 3E″, seen in Raman spectra alone; 4A2″, seen in infrared spectra alone; and 4E′, seen in both Raman and infrared spectra.", "Only a few kinds of bond are examined in naming a mode's motion, so it may also stretch others.", "The lines are at their harmonic, transverse frequencies. Stability away from Γ wasn't calculated. Intensities are areas, averaged over directions and for a mole of the formula as it's written. A relative one has the largest as 100, and is null where symmetry forbids the line. Brackets give the direction of the field that is absorbed. Only the main shares of the kinetic energy are given.", "The remaining notes are on the crystal's structure and ground state.", "r²SCAN binds monovalent Cu in oxides too weakly against divalent Cu and the metal, by about 0.1 eV for each Cu atom in our test against measurement. So it makes Cu₂O unstable against CuO and Cu, though the real one is stable.", "r²SCAN puts Cu's and Ag's filled d levels too high, so such a compound's gap is typically 0.8 to 1.5 eV too narrow, and can close."], "values": {"infrared_active_lines": 8, "strongest_line_cm-1": 323, "its_intensity_km_per_mol": 2961, "total_intensity_km_per_mol": 4790, "highest_polar_longitudinal_frequency_cm-1": 730, "lines": [{"frequency_cm-1": 34, "symmetry": "E″", "relative_intensity": null, "raman_active": true, "kinetic_energy": "Y 75%, O 25%"}, {"frequency_cm-1": 77, "symmetry": "E′ (⊥ c)", "relative_intensity": 0, "raman_active": true, "kinetic_energy": "Ag 72%"}, {"frequency_cm-1": 121, "symmetry": "E′ (⊥ c)", "relative_intensity": 2, "raman_active": true, "kinetic_energy": "Cu 71%, Y 26%"}, {"frequency_cm-1": 182, "symmetry": "A1′", "relative_intensity": null, "raman_active": true, "kinetic_energy": "Y 93%"}, {"frequency_cm-1": 183, "symmetry": "A2″ (∥ c)", "relative_intensity": 0, "raman_active": false, "kinetic_energy": "Ag 58%, Cu 25%"}, {"frequency_cm-1": 248, "symmetry": "A2″ (∥ c)", "relative_intensity": 8, "raman_active": false, "kinetic_energy": "Y 48%, Cu 38%"}, {"frequency_cm-1": 300, "symmetry": "E″", "relative_intensity": null, "raman_active": true, "kinetic_energy": "O 75%, Y 25%"}, {"frequency_cm-1": 323, "symmetry": "E′ (⊥ c)", "relative_intensity": 100, "raman_active": true, "kinetic_energy": "O 80%, Y 18%"}, {"frequency_cm-1": 372, "symmetry": "E″", "relative_intensity": null, "raman_active": true, "kinetic_energy": "O 100%"}, {"frequency_cm-1": 391, "symmetry": "E′ (⊥ c)", "relative_intensity": 0, "raman_active": true, "kinetic_energy": "O 99%"}, {"frequency_cm-1": 551, "symmetry": "A2″ (∥ c)", "relative_intensity": 46, "raman_active": false, "kinetic_energy": "O 83%", "motion": "stretches Ag–O"}, {"frequency_cm-1": 606, "symmetry": "A1′", "relative_intensity": null, "raman_active": true, "kinetic_energy": "O 95%", "motion": "stretches Ag–O"}, {"frequency_cm-1": 678, "symmetry": "A1′", "relative_intensity": null, "raman_active": true, "kinetic_energy": "O 98%", "motion": "stretches Cu–O symmetrically"}, {"frequency_cm-1": 708, "symmetry": "A2″ (∥ c)", "relative_intensity": 5, "raman_active": false, "kinetic_energy": "O 83%, Cu 15%", "motion": "stretches Cu–O antisymmetrically"}]}, "structure": {"cell": {"a": 3.518, "c": 11.87}, "sites": [["Ag", "1a", 0, 0, 0], ["Y", "2h", "1/3", "2/3", 0.2607], ["Cu", "1f", "2/3", "1/3", 0.5], ["O", "2g", 0, 0, 0.1734], ["O", "2i", "2/3", "1/3", 0.3476]], "relaxed_in": "r²SCAN", "starting_structure": "a calculated one from the Open Quantum Materials Database"}, "ground_state": {"method": "r²SCAN", "program": "dft", "energy_above_hull_meV_per_atom": 76, "magnetic_order": "none"}, "notes_on_the_results": {"notes": ["The Born charges, as means over directions and each element's atoms, are 0.74 for Ag, 3.91 for Y, 0.44 for Cu and −2.25 for O. A line's dipole needn't follow from the mean Born charges, since their principal values run from 0.26 to 1.69 for Ag and from −0.03 to 1.38 for Cu."]}, "run_times": {"this_property": ["r²SCAN DFPT Γ-point phonons, permittivity and Born charges with their ground state (8 atoms, 192 k-points, further k-points of its own for the field's response): 37 s on 16 vCPUs (Intel Xeon)."]}}